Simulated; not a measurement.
{"formula": "Na2InNpCl6", "space_group": "R3", "property": "effective masses", "method": {"name": "r²SCAN+rVV10 without spin–orbit coupling or phonons, as the bare bands' conductivity masses, averaged over each edge's carriers at 300 K", "program": "The DFT code and BoltzTraP2 26.3.1"}, "notes": ["A carrier's mass is the harmonic mean over directions.", "The distance to the next band is the least at one k-point, among the states within 0.1 eV of the edge.", "A density-of-states mass is that of one band with both spins which would hold as many carriers.", "The moments are held in their order, which a real crystal may have lost at 300 K. Another order, even of nearly the same energy, can halve or double a heavy mass.", "Values are capped at 50 mₑ. A heavier mass is only rough, and the interpolation's noise can make it far too light.", "In reality an actinide's 5f bands are much changed by spin–orbit coupling and by correlation, which are left out, so the figures for any edge that is made of them are only a rough guide.", "Coordinates of k are in the reciprocal axes of the conventional cell.", "The remaining notes are on the crystal's structure and ground state.", "A partly filled 5f shell has several states in r²SCAN, and a calculation can end in one that is up to 0.1 eV per atom above the lowest, with another gap and another ranking of the magnetic orders.", "The ground state's moments on neptunium are the spins alone, without the orbital moments that spin–orbit coupling brings. The real moments on neptunium, and their order, may be quite different, or they may vanish.", "r²SCAN puts the filled 5f levels of neptunium too high and the empty ones too low, so the real gap may be much wider than r²SCAN's, as it was by 1.5 to 2 eV in our tests of three dioxides.", "r²SCAN+rVV10 can choose the wrong magnetic order, or give one to a crystal that really has none."], "caution": "Some of these results are doubtful; see the notes after them.", "values": {"electron_mass_mₑ": "over 50", "electron_masses_by_direction_mₑ": {"in the ab plane": "over 50", "along c": "over 50"}, "electron_density_of_states_mass_mₑ": 18, "effective_density_of_conduction_states_at_300_K_per_cm3": 1.9e+21, "conduction_bottom_at": "zone-boundary point k = (0, 0, 1.5)", "distance_to_the_next_conduction_band_of_its_spin_eV": 0.11, "distance_to_the_conduction_bottom_of_the_other_spin_eV": 0.7, "hole_mass_mₑ": "over 50", "hole_masses_by_direction_mₑ": {"in the ab plane": "over 50", "along c": "over 50"}, "hole_density_of_states_mass_mₑ": 20, "effective_density_of_valence_states_at_300_K_per_cm3": 2.3e+21, "valence_top_at": "zone-boundary point k = (0, 0, 1.5)", "distance_to_the_next_valence_band_of_its_spin_eV": 0.09, "distance_to_the_valence_top_of_the_other_spin_eV": 1.2}, "structure": {"cell": {"a": 7.145, "c": 19.14}, "sites": [["Na", "3a", 0, 0, 0], ["Na", "3a", 0, 0, 0.4862], ["In", "3a", 0, 0, 0.209], ["Np", "3a", 0, 0, 0.6853], ["Cl", "9b", 0.0146, 0.3466, 0.7529], ["Cl", "9b", 0.0189, 0.5977, 0.2549]], "relaxed_in": "r²SCAN+rVV10", "starting_structure": "a calculated one from the Alexandria database"}, "ground_state": {"method": "r²SCAN+rVV10", "program": "dft", "energy_above_hull_meV_per_atom": 69, "magnetic_order": "ferromagnetic", "kind_of_order_is_decided_in_this_method": false}, "notes_on_the_results": {"notes": ["Electrons, whose edge lies at the zone-boundary point k = (0, 0, 1.5): 420 mₑ in the ab plane and 240 along c, with a harmonic mean of 340. Their density-of-states mass, that of one band with both spins which would hold as many carriers as all their valleys do, is 17.8 mₑ. At the edge's own wavevector, the next band of its spin lies 0.14 eV higher. Among the states within 0.1 eV of the edge, that vertical distance falls to about 0.11 eV. The other spin's edge lies about 0.70 eV higher.", "Holes, whose edge lies at the zone-boundary point k = (0, 0, 1.5): 170 mₑ in the ab plane and 500 along c, with a harmonic mean of 220. Their density-of-states mass, that of one band with both spins which would hold as many carriers as all their valleys do, is 20.3 mₑ. At the edge's own wavevector, the next band of its spin lies 0.15 eV lower. Among the states within 0.1 eV of the edge, that vertical distance falls to about 0.09 eV. The other spin's edge lies about 1.20 eV lower.", "The gap of these bands, 1.92 eV, is well under HSE06's, 3.76, so their edges may be other states than the real ones, or have other shapes.", "The remaining notes are on the crystal's structure and ground state.", "The magnetic order is undecided, since the lowest states are too close to rank with confidence. The spins lie 7.1 Å or more apart and hardly couple, so they would be paramagnetic at all but the lowest temperatures."], "on_the_method": {"known_error": "We have no test on magnets or on bands as narrow as its electrons' and holes', whose masses depend strongly on the functional, and whose real carriers often hop as small polarons."}}, "run_times": {"this_property": ["r²SCAN+rVV10 single point with band energies, 5 runs (10 atoms, 162 k-points, spin-polarised): from 26 s (bands at 40 k-points) to 1.7 min (bands at 320 k-points) on 16 vCPUs, summing to 4.8 min.", "BoltzTraP2, band interpolation and Boltzmann transport (10 atoms, 7 bands, 40 irreducible k-points): 5 s on 4 vCPUs (AMD EPYC).", "Together these used 77 vCPU-minutes."]}}